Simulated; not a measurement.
{"formula": "KOH·4H2O", "space_group": "P2_1/c", "property": "lattice thermal conductivity", "of": {"temperature_K": 300}, "method": {"name": "the phonons' Boltzmann equation with three-phonon, four-phonon and isotope scattering, and wave-like tunnelling between branches, on forces from r²SCAN+rVV10", "program": "The DFT code, phono3py 4.13 and FourPhonon 1.3, with our own scripts for the force constants", "known_error": "In our tests near 300 K, some in PBEsol, crystals that were too anharmonic for this method or had imaginary modes came out at 0.3 to 4 times the measured value."}, "notes": ["An element's sites are numbered in the order in which the structure lists them.", "Wavevectors q are in the reciprocal axes of the conventional cell.", "The remaining notes are on the crystal's structure and ground state.", "The gap in r²SCAN+rVV10 is typically 20 to 30% too narrow, by our tests."], "caution": "Some of these results are doubtful; see the notes after them.", "values": {"conductivity_W_per_m_K": null}, "structure": {"cell": {"a": 6.83, "b": 10.943, "c": 7.088, "beta": 98.21}, "sites": [["K", "4e", 0.0836, 0.1566, 0.1485], ["O", "4e", 0.0506, 0.0775, 0.7773], ["O", "4e", 0.1575, 0.6633, 0.0562], ["O", "4e", 0.3415, 0.1836, 0.4778], ["O", "4e", 0.3735, 0.6353, 0.5143], ["O", "4e", 0.4301, -0.0008, 0.717], ["H", "4e", 0.0298, 0.6027, 0.8426], ["H", "4e", 0.1789, 0.0552, 0.7431], ["H", "4e", 0.2393, 0.7364, 0.0458], ["H", "4e", 0.2535, 0.5998, 0.1094], ["H", "4e", 0.3849, 0.12, 0.5757], ["H", "4e", 0.4471, 0.2451, 0.4866], ["H", "4e", 0.3928, 0.5871, 0.3983], ["H", "4e", 0.4388, 0.585, 0.6239], ["H", "4e", 0.4767, 0.0483, 0.344]], "relaxed_in": "r²SCAN+rVV10", "starting_structure": "a measured one from the Crystallography Open Database"}, "ground_state": {"method": "r²SCAN+rVV10", "program": "dft", "energy_above_hull_meV_per_atom": 0, "magnetic_order": "none"}, "notes_on_the_results": {"notes": ["The conductivity isn't settled, since at 300 K the calculated widths of its phonons are on average 23.4% of their frequencies, counting none as over 100%, and we trust this perturbation theory only up to 8%. Without four-phonon scattering, whose calculated rates are unsure once they are so high, the mean width would be 9.3%. The fitted force constants give no imaginary phonon.", "Much of the heat would pass by tunnelling between modes, which this method overestimates in a crystal of weakly bound layers, chains or molecules. The solution itself came to 1.71 W/(m K), as a mean over directions. That and the figures below may be far off, and count as no values. In our tests, crystals that were too anharmonic mostly came out at 0.4 to 0.9 times their measured conductivities, but CuI at 4 times. The force constants were fitted to the forces in 70 randomly displaced supercells, with Born charges found by perturbation theory with r²SCAN.", "By direction, the solution came to 1.76 W/(m K) along a, 1.69 along b and 1.68 along c. The lowest isn't settled, since much of it is tunnelling between modes, which this method overestimates across weakly bound layers or chains.", "The heat capacity is 2.28 MJ/(m³ K). In displacements as large as classical thermal motion's, the cubic forces are 24% of the harmonic ones. The strongest bonds set that figure, which says little of a loosely held atom. Over all the modes, most of which carry little heat, the phonons' widths are on average 23.4% of their frequencies, and would be 9.3% without four-phonon scattering. Four-phonon collisions make 39% of the scattering of those that carry the heat.", "Half of the heat is carried by phonons below 44 cm⁻¹, and nine tenths below 148, in a spectrum that reaches 3681 and whose widest gap runs from 1737 to 2909. Half is carried by free paths of over 1.4 nm, in modes that hold 1.1% of the heat capacity. Half is carried by phonons that are faster than 1.7 km/s, and half by those that live longer than 0.85 ps. These medians follow whichever modes still carry the heat, so more scattering can raise them.", "By frequency, in steps of 25 cm⁻¹ from zero, the shares of the heat are 22, 35, 14, 7, 7, 5, 2, 1, 1 and 1%, with 5% above 250. By branch, counted from the lowest at each wavevector, the first 6 carry 24, 25, 9, 4, 4 and 2%, and the other 174 together 32%.", "These are the 8 modes with the largest shares of the heat on this mesh of 75 wavevectors, each with its number of equivalent wavevectors, its frequency, speed and lifetime, and their joint share: branch 2 at q = (1/5, 0, 0), ×2, 26 cm⁻¹, 2.6 km/s, 3.6 ps, 5.6%; branch 1 at q = (0, 0, 1/5), ×2, 20 cm⁻¹, 2.4 km/s, 4.0 ps, 5.2%; branch 2 at q = (0, 0, 1/5), ×2, 24 cm⁻¹, 2.5 km/s, 3.7 ps, 5.2%; branch 2 at q = (0, 1/3, 0), ×2, 24 cm⁻¹, 2.2 km/s, 2.4 ps, 3.2%; branch 1 at q = (1/5, 0, −1/5), ×2, 25 cm⁻¹, 2.0 km/s, 3.4 ps, 3.0%; branch 3 at q = (1/5, 0, 0), ×2, 36 cm⁻¹, 3.6 km/s, 0.93 ps, 2.8%; branch 1 at q = (1/5, 1/3, −1/5), ×4, 29 cm⁻¹, 2.0 km/s, 1.3 ps, 2.0%; branch 1 at q = (1/5, 0, 1/5), ×2, 28 cm⁻¹, 2.3 km/s, 2.0 ps, 1.9%. The modes nearest Γ also stand for the longer waves that the mesh misses, so their shares, and those of the lowest frequencies, depend on the mesh. The four-phonon rates are sampled at random, so the lifetime and share of a mode that is scattered mostly that way can be far off.", "It would be 8% higher without four-phonon scattering, the same with one isotope of each element, and the same by relaxation times, which treat every collision as resisting the flow. Tunnelling between modes gives 90% of it, or 1.5 W/(m K), which is left out of the shares of the heat above. In grains of 100 nm, whose walls scatter every phonon, it is 1.71 W/(m K), or 100% as much. That includes 1.5 W/(m K) of tunnelling, which was calculated again with the walls' scattering added to the modes' widths. Of the heat in those grains, tunnelling aside, half is carried below 45 cm⁻¹ and nine tenths below 153, and the lowest three branches carry 57%. Tunnelling isn't calculated again for the mean values without four-phonon scattering and with one isotope of each element, but is held at 1.5 W/(m K).", "By the fitted force constants, the lowest optical mode at Γ is 41 cm⁻¹, with 48% of its kinetic energy on O (22% on O2 and 10% on O4) and 47% on K; and the lowest mode of the waves that double the cell, at q = (0, 1/2, 0), is 25 cm⁻¹, moving the atoms mostly along a, with 56% of its kinetic energy on O (14% on O4 and 13% on O2) and 38% on K. Under 40 cm⁻¹ the fit can be off by tens of cm⁻¹, and can hide a weak instability. A mode can be low because its atoms are heavy, so these shares needn't show which atom is held most loosely.", "At 300 K its phonons are strongly damped. Heat then also shifts their frequencies, which is left out, and can change the value by a third or more. The widths and the four-phonon share may be too high, and the conductivity too low, since the crystal has stiff bonds, with phonons up to 3681 cm⁻¹, and where such bonds swing, as in a molecular ion, this method can overstate four-phonon scattering. Hydrogen's zero-point motion is large, and its effect on the force constants is left out. In our test, r²SCAN gave LiH 1.5 times its measured conductivity, and NaH 3 times a pressed pellet's.", "In its harmonic spectrum, by frozen waves, a mode at Γ or on the zone's boundary is too soft, beside the calculation's noise, to be sure of its frequency or that it's real.", "The remaining notes are on the crystal's structure and ground state.", "Its volume ends 6% smaller than in the measured structure from which it began. The calculation leaves out thermal and zero-point expansion."]}, "run_times": {"this_property": ["Drawing of randomly displaced supercells: 11 s on 4 vCPUs (Intel Xeon).", "r²SCAN+rVV10 single point, 74 runs: from 6 s (180 atoms, 2 k-points) to 89 s (300 atoms, 6 k-points) on 16 vCPUs, summing to 27 min.", "r²SCAN DFPT permittivity and Born charges with their ground state (60 atoms, 24 k-points, further k-points of its own for the field's response): 33 s on 16 vCPUs (Intel Xeon).", "phono3py and FourPhonon, phonon Boltzmann transport with three-phonon scattering and randomly sampled four-phonon processes, after a fit of force constants to given forces (60 atoms, 75 three-phonon q-points): 24 min on 32 vCPUs (Intel Xeon).", "Together these used 20 vCPU-hours."]}}